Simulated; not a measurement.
{"formula": "PrCd3P3", "space_group": "P6_3/mmc", "property": "elastic stiffness", "method": {"name": "r²SCAN, from the stresses under strains of about 1% with the atoms relaxed, at 0 K", "program": "our DFT code", "known_error": "In our tests of r²SCAN on semiconductors and insulators without moments, the bulk modulus was typically 6% from the measured one (167 crystals), and the shear modulus 4%, mostly too high (57)."}, "notes": ["The constants are the independent ones, in Voigt's notation, with x along a and y in the plane of a and b.", "The first three moduli are a polycrystal's, as Hill's means of Reuss's and Voigt's bounds, and they give the sound speeds and the Debye temperature. The hydrostatic bulk modulus is a single crystal's, in the limit of zero pressure. The minimum conductivity is Cahill's estimate of what vibrations alone would carry in the same solid fully disordered, at high temperature, and isn't the crystal's.", "An elastically stable crystal can still have unstable vibrations.", "With 4f held in the core, any softening from those electrons' order or their response to a strain is left out. In our tests on 19 such crystals of trivalent lanthanides, eight of them elements, the bulk modulus was typically 4% from the measured one.", "The remaining notes are on the crystal's structure and ground state.", "Pr is calculated as trivalent, with its 4f electrons held in the core, so their moment and levels are left out. Its PAW file is pslibrary's, regenerated with an added f projector that was set by agreement with VASP."], "structure": {"cell": {"a": 4.294, "c": 21.169}, "sites": [["Pr", "2a", 0, 0, 0], ["Cd", "2c", "1/3", "2/3", 0.25], ["Cd", "4f", "1/3", "2/3", 0.6274], ["P", "2d", "1/3", "2/3", 0.75], ["P", "4f", "1/3", "2/3", 0.0792]], "relaxed_in": "r²SCAN", "starting_structure": "a measured one from the Crystallography Open Database"}, "values": {"bulk_modulus_GPa": 67.8, "shear_modulus_GPa": 35.3, "young_modulus_GPa": 90.2, "poisson_ratio": 0.28, "elastically_stable": true, "elastic_constants_GPa": {"C11": 136, "C12": 52.9, "C13": 32.3, "C33": 111, "C44": 26.0}, "density_g_per_cm3": 5.61, "hydrostatic_bulk_modulus_GPa": 66.9, "bulk_modulus_bounds_GPa": [66.9, 68.7], "shear_modulus_bounds_GPa": [34.1, 36.4], "universal_anisotropy_index": 0.36, "bulk_over_shear_modulus": 1.92, "young_moduli_along_x_y_z_GPa": [112, 112, 99.6], "linear_compressibilities_along_x_y_z_per_TPa": [4.16, 4.16, 6.61], "longitudinal_sound_speed_km_per_s": 4.52, "transverse_sound_speed_km_per_s": 2.51, "mean_sound_speed_km_per_s": 2.79, "debye_temperature_K": 288, "minimum_lattice_thermal_conductivity_W_per_m_K": 0.64}, "ground_state": {"method": "r²SCAN", "program": "our DFT code", "energy_above_hull_meV_per_atom": 0, "magnetic_order_without_4f_moments": "none"}, "notes_on_the_results": {"notes": ["The remaining notes are on the crystal's structure and ground state.", "At its size, the gap in r²SCAN is typically 20 to 40% too narrow, by our tests, and can be under half the real one."]}, "run_times": {"this_property": ["Our DFT code, r²SCAN relaxation in a fixed cell for the elastic constants, 5 runs (14 atoms, 200 k-points): from 14 s (2 steps) to 51 s (6 steps) on 16 vCPUs (AMD EPYC), summing to 2.4 min.", "Our DFT code, r²SCAN single point for the elastic constants (14 atoms, 200 k-points): 21 s on 4 vCPUs (AMD EPYC).", "Together these used 40 vCPU-minutes."]}}